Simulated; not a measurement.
{"material": "amorphous SiO₂/largely crystalline HfO₂ with an oxide layer of 50% Ti and 50% U", "family": "dipole layers between amorphous silica and largely crystalline hafnia", "design": {"dopant": "U", "codopant": "Ti", "share": 50}, "added_cations_1e14_per_cm2": {"Ti": 3.63, "U": 3.63}, "method": "Learned potentials made this structure. NEP89 quenched the two films, and PET-MAD relaxed them, and then, with every mass set to 25 u, melted the middle of the stack at 5000 K, held it at 3200 K for 4.5 ps, cooled it to 1400 K in 9 ps and then to 100 K, and relaxed it. r²SCAN at 500 eV (PAW, Γ point, dipole correction) then relaxed it for up to 12 steps, towards 0.12 eV/Å. Atoms tagged 0 stayed where the potentials put them, and those tagged 2 moved as one body. The undoped stacks' and crystalline oxides' values were calculated beforehand in the DFT code, with the same PAW files. A threshold shift is the vacuum step of a blank, which is the same stack with a layer of HfO₂, less this stack's.", "check_against_measurements": "This method missed its check: for six elements, differences between mean shifts were 0.32 V off, where 0.25 was allowed and predicting no change gives 0.44. That supports a large change's direction, and not its size. The other quantities are unchecked. Measured with Ti alone, in other stacks: about +0.25 V for 1 nm of its oxide (Maeng et al., Applied Physics Letters 96, 082905, 2010). No measured shift was compared for U.", "limits": "There is no silicon channel, gate metal or fixed charge, and the layer was put at the interface by hand. The potentials have no explicit long-range electrostatics. PET-MAD's energies favour large dipoles more than r²SCAN's do, so it probably exaggerates differences between layers. The slab's free faces can set its gap. The melt's height is fixed by an assumed volume for each oxide, which the added thickness mostly repeats.", "note": "This is one small glass. Its step scatters from glass to glass by 0.6 to 1.2 V, depending on the layer, so only the mean of many is a prediction. A state's shares are as the DFT code divides it among the atoms, and another division would give other shares.", "zero_of_the_shifts": "The blank only adds HfO₂ to HfO₂, which should shift nothing, yet its vacuum step lies 0.26 ± 0.05 V from that of the stack with no layer, for an unknown cause. So the zero of these shifts is unsure by about that much, and those from the blank were mostly more negative than the measured ones. This layer's mean shift is negative from the blank and positive from the stack with no layer, so the calculation doesn't show which way it moves a threshold.", "threshold_shift_of_all_cells_V": {"mean": -0.193, "standard_error": 0.068, "cells": 116, "mean_from_the_stack_with_no_layer": 0.072}, "r2SCAN": {"vacuum_step_hafnia_less_silica_eV": -0.565, "slab_gap_eV": 0.502, "highest_filled_state_shares": {"O": 0.95, "Si": 0.0, "Hf": 0.05, "U": 0.0, "Ti": 0.0}, "lowest_empty_state_shares": {"O": 0.09, "Si": 0.0, "Hf": 0.0, "U": 0.9, "Ti": 0.0}, "threshold_shift_V": -1.054, "largest_force_left_eV_per_angstrom": 0.103, "dopants": {"Ti": {"effective_coordination_number": 4.13, "oxygen_bond_angstrom": 1.863, "share_of_its_oxygens_on_Si": 0.56, "share_of_its_oxygens_on_Hf": 0.44}, "U": {"effective_coordination_number": 5.49, "oxygen_bond_angstrom": 2.081, "share_of_its_oxygens_on_Si": 0.14, "share_of_its_oxygens_on_Hf": 0.71}}, "Si_O_Si_bridges": 42, "oxygens_on_one_Si": 12, "O_O_bonds": 0}, "structure_from_the_learned_potentials": {"cell_angstrom": [10.5, 10.5, 30.0], "elements": "O O O O O O Si Si O Si Si O Si Si O O O Si O O O O O Si O Si O O O O O O Si O O Si Si Si O Si O O O O Si O O O Si O O Si Si Si O Si O O O Si O Si O O O Si O O O Si O O O Hf O Hf O O Hf O O O O O Hf Hf O O O O O O Hf O Hf O O O O Hf O O O O O O Hf Hf Hf Hf O O Hf O O O Hf Hf O O O Hf O O O Hf Hf Hf O Hf O O O Hf Hf O O Hf O O O O O Hf O O U O U O O O O Ti O O O Ti O O O O U O O U O Ti O O O Ti", "tags": "0100101101011100000011111000011001011101100101010000111000100011111111112112211222121222121121121111222111121211222221222121222221211211121121111111111111111111111111111111", "positions_angstrom": [[6.141, 8.973, 7.519], [7.737, 5.085, 13.096], [9.391, 1.949, 9.279], [10.166, 5.298, 6.473], [0.816, 7.862, 10.195], [6.963, 2.756, 8.632], [8.36, 3.212, 9.395], [2.735, 7.97, 13.711], [1.742, 6.793, 5.701], [5.046, 8.757, 10.487], [8.683, 5.002, 7.079], [7.209, 3.286, 14.746], [7.796, 5.2, 11.514], [1.714, 0.378, 13.593], [5.403, 3.307, 6.674], [3.148, 7.397, 7.878], [1.824, 9.548, 8.202], [3.17, 6.574, 6.473], [3.683, 3.306, 8.652], [4.172, 9.455, 9.268], [6.682, 8.566, 10.703], [8.741, 0.682, 11.342], [0.237, 6.591, 12.846], [3.561, 3.135, 10.26], [4.517, 7.217, 10.399], [0.199, 6.823, 6.223], [8.494, 9.266, 6.795], [4.538, 7.1, 5.745], [6.724, 8.22, 5.224], [4.441, 1.902, 10.84], [2.177, 4.629, 13.141], [7.877, 6.436, 6.858], [0.592, 8.653, 8.789], [2.044, 2.966, 10.846], [10.077, 9.801, 9.272], [9.028, 0.431, 9.765], [1.118, 6.914, 11.479], [4.425, 0.836, 12.093], [7.638, 0.006, 9.033], [7.737, 7.973, 11.822], [2.064, 9.38, 14.138], [3.407, 5.007, 6.725], [8.854, 4.558, 8.652], [1.317, 5.454, 10.785], [5.357, 8.448, 6.162], [8.5, 6.651, 11.211], [4.016, 9.436, 6.504], [2.882, 0.871, 12.608], [8.147, 7.855, 6.013], [7.968, 3.675, 6.394], [6.979, 1.038, 6.686], [7.304, 10.127, 7.507], [7.771, 4.817, 14.656], [5.016, 5.707, 10.138], [1.877, 0.325, 18.878], [4.506, 4.257, 7.64], [0.11, 7.644, 7.625], [5.345, 5.358, 8.554], [3.984, 6.099, 18.528], [3.329, 9.028, 7.952], [9.567, 7.525, 5.245], [6.842, 2.643, 7.022], [8.233, 3.762, 10.907], [8.262, 0.448, 14.101], [4.673, 9.783, 11.678], [9.135, 0.013, 12.776], [4.008, 4.614, 10.77], [0.224, 0.321, 12.974], [6.33, 5.476, 10.973], [1.422, 4.148, 11.759], [2.429, 7.615, 12.175], [8.907, 8.946, 12.375], [10.268, 3.469, 24.774], [2.748, 9.073, 19.719], [10.249, 5.335, 21.126], [10.267, 10.159, 23.249], [5.017, 9.041, 22.962], [6.643, 5.208, 21.205], [4.875, 6.186, 20.583], [5.016, 6.319, 22.762], [5.018, 3.789, 22.952], [6.765, 3.47, 24.772], [0.303, 2.485, 20.76], [8.517, 9.044, 22.956], [5.055, 1.133, 20.64], [6.767, 4.908, 23.243], [10.269, 6.275, 24.714], [10.265, 1.026, 24.726], [5.747, 3.805, 17.704], [1.516, 9.039, 22.957], [9.749, 10.408, 21.055], [3.393, 4.948, 21.102], [1.516, 7.567, 24.346], [0.906, 6.121, 17.122], [5.79, 5.826, 17.396], [8.518, 3.794, 22.96], [9.315, 5.008, 15.127], [3.544, 10.413, 16.543], [2.95, 2.437, 17.536], [5.439, 9.962, 17.372], [5.025, 1.068, 22.765], [8.517, 6.322, 22.76], [3.264, 8.715, 24.776], [8.531, 3.287, 17.108], [6.507, 6.363, 19.1], [4.334, 8.0, 13.966], [8.457, 9.954, 16.414], [1.517, 2.32, 24.351], [8.388, 5.639, 20.283], [5.016, 7.568, 24.349], [4.946, 2.071, 15.513], [1.801, 1.363, 14.877], [10.269, 4.906, 23.243], [3.268, 6.273, 24.718], [1.521, 6.316, 22.76], [10.265, 8.716, 24.773], [3.267, 10.153, 23.248], [8.971, 1.944, 20.886], [6.766, 6.276, 24.717], [6.767, 8.717, 24.775], [8.518, 1.074, 22.765], [1.812, 2.498, 19.51], [1.519, 3.787, 22.956], [2.161, 6.887, 14.815], [3.268, 3.467, 24.773], [3.268, 4.905, 23.243], [8.516, 7.572, 24.345], [5.018, 2.322, 24.347], [3.27, 1.025, 24.717], [8.282, 9.583, 19.964], [1.513, 1.067, 22.768], [8.821, 7.643, 19.9], [5.498, 1.077, 18.577], [6.767, 10.16, 23.25], [7.168, 2.412, 18.497], [7.27, 9.354, 18.052], [3.571, 2.363, 20.338], [8.517, 2.321, 24.352], [9.083, 7.99, 16.336], [4.927, 7.491, 16.499], [6.771, 1.027, 24.725], [8.507, 3.684, 19.65], [6.886, 7.645, 13.176], [1.625, 5.9, 20.606], [9.2, 5.742, 18.247], [8.468, 1.034, 19.138], [1.703, 0.59, 16.795], [6.688, 10.098, 21.064], [10.276, 4.122, 17.142], [10.373, 0.11, 16.107], [9.78, 9.53, 18.263], [6.774, 5.894, 15.474], [0.48, 2.239, 17.763], [0.524, 5.064, 13.907], [1.041, 4.069, 15.655], [6.529, 9.268, 15.514], [5.595, 1.229, 13.151], [6.605, 1.611, 14.677], [3.472, 10.226, 21.112], [6.678, 2.316, 20.547], [10.492, 3.904, 12.558], [3.304, 7.438, 20.79], [2.884, 6.735, 16.781], [3.953, 5.006, 16.187], [1.447, 4.478, 19.124], [10.132, 7.635, 18.013], [1.062, 7.596, 19.626], [5.961, 7.745, 14.707], [7.111, 1.049, 16.523], [4.431, 9.003, 18.765], [1.948, 8.424, 17.362], [4.278, 3.196, 16.666]]}, "structure_after_r2SCAN": {"cell_angstrom": [10.5, 10.5, 30.0], "elements": "O O O O O O Si Si O Si Si O Si Si O O O Si O O O O O Si O Si O O O O O O Si O O Si Si Si O Si O O O O Si O O O Si O O Si Si Si O Si O O O Si O Si O O O Si O O O Si O O O Hf O Hf O O Hf O O O O O Hf Hf O O O O O O Hf O Hf O O O O Hf O O O O O O Hf Hf Hf Hf O O Hf O O O Hf Hf O O O Hf O O O Hf Hf Hf O Hf O O O Hf Hf O O Hf O O O O O Hf O O U O U O O O O Ti O O O Ti O O O O U O O U O Ti O O O Ti", "tags": "0100101101011100000011111000011001011101100101010000111000100011111111112112211222121222121121121111222111121211222221222121222221211211121121111111111111111111111111111111", "positions_angstrom": [[6.141, 8.973, 7.519], [7.855, 5.055, 13.054], [9.391, 1.949, 9.279], [10.166, 5.298, 6.473], [0.765, 7.798, 10.161], [6.963, 2.756, 8.632], [8.361, 3.202, 9.377], [2.729, 7.786, 13.575], [1.742, 6.793, 5.701], [5.056, 8.71, 10.446], [8.683, 5.002, 7.079], [7.246, 3.131, 14.62], [7.785, 5.149, 11.473], [1.747, 0.239, 13.471], [5.403, 3.307, 6.674], [3.148, 7.397, 7.878], [1.824, 9.548, 8.202], [3.17, 6.574, 6.473], [3.683, 3.306, 8.652], [4.172, 9.455, 9.268], [6.693, 8.525, 10.61], [8.729, 0.653, 11.331], [0.174, 6.445, 12.762], [3.573, 3.086, 10.243], [4.522, 7.178, 10.385], [0.199, 6.823, 6.223], [8.494, 9.266, 6.795], [4.538, 7.1, 5.745], [6.724, 8.22, 5.224], [4.477, 1.85, 10.784], [2.169, 4.549, 13.031], [7.877, 6.436, 6.858], [0.592, 8.653, 8.789], [2.054, 2.859, 10.794], [10.077, 9.801, 9.272], [9.029, 0.43, 9.753], [1.042, 6.781, 11.39], [4.455, 0.767, 12.015], [7.638, 0.006, 9.033], [7.742, 7.902, 11.706], [2.119, 9.234, 13.972], [3.407, 5.007, 6.725], [8.854, 4.558, 8.652], [1.209, 5.321, 10.683], [5.357, 8.448, 6.162], [8.475, 6.576, 11.072], [4.016, 9.436, 6.504], [2.921, 0.822, 12.55], [8.147, 7.855, 6.013], [7.968, 3.675, 6.394], [6.979, 1.038, 6.686], [7.304, 10.127, 7.507], [7.801, 4.656, 14.576], [5.002, 5.661, 10.148], [1.809, 0.011, 18.713], [4.506, 4.257, 7.64], [0.11, 7.644, 7.625], [5.345, 5.358, 8.554], [3.886, 5.776, 18.348], [3.329, 9.028, 7.952], [9.567, 7.525, 5.245], [6.842, 2.643, 7.022], [8.218, 3.71, 10.894], [8.292, 0.253, 14.048], [4.681, 9.699, 11.664], [9.167, -0.104, 12.698], [3.97, 4.576, 10.765], [0.263, 0.189, 12.846], [6.279, 5.391, 11.038], [1.393, 4.034, 11.674], [2.392, 7.42, 12.059], [8.936, 8.848, 12.245], [10.1, 3.081, 24.591], [2.646, 8.715, 19.56], [10.096, 4.986, 20.934], [10.098, 9.771, 23.066], [4.848, 8.653, 22.778], [6.47, 4.824, 21.019], [4.72, 5.809, 20.442], [4.847, 5.931, 22.579], [4.849, 3.402, 22.769], [6.596, 3.082, 24.588], [0.167, 2.149, 20.545], [8.348, 8.656, 22.773], [4.929, 0.783, 20.476], [6.598, 4.52, 23.059], [10.1, 5.887, 24.531], [10.096, 0.638, 24.542], [5.672, 3.552, 17.527], [1.347, 8.652, 22.774], [9.596, 10.07, 20.874], [3.21, 4.586, 20.897], [1.347, 7.179, 24.163], [0.839, 5.896, 16.963], [5.742, 5.569, 17.258], [8.349, 3.406, 22.777], [9.333, 4.787, 15.101], [3.536, 10.14, 16.317], [2.919, 2.123, 17.392], [5.359, 9.643, 17.231], [4.856, 0.68, 22.582], [8.348, 5.934, 22.576], [3.095, 8.327, 24.593], [8.551, 2.981, 16.995], [6.408, 6.094, 18.972], [4.321, 7.728, 13.819], [8.413, 9.719, 16.22], [1.348, 1.932, 24.167], [8.225, 5.313, 20.159], [4.847, 7.18, 24.166], [4.94, 1.866, 15.362], [1.777, 1.168, 14.803], [10.1, 4.518, 23.06], [3.098, 5.885, 24.535], [1.352, 5.929, 22.577], [10.096, 8.329, 24.59], [3.098, 9.766, 23.065], [8.832, 1.615, 20.743], [6.597, 5.888, 24.534], [6.598, 8.33, 24.591], [8.349, 0.686, 22.582], [1.709, 2.128, 19.352], [1.35, 3.399, 22.773], [2.088, 6.739, 14.688], [3.099, 3.079, 24.59], [3.099, 4.517, 23.06], [8.347, 7.184, 24.161], [4.85, 1.934, 24.164], [3.1, 0.637, 24.534], [8.129, 9.283, 19.793], [1.344, 0.679, 22.584], [8.718, 7.336, 19.72], [5.402, 0.768, 18.402], [6.598, 9.772, 23.066], [7.057, 2.111, 18.344], [7.207, 9.06, 17.86], [3.45, 2.022, 20.188], [8.348, 1.933, 24.168], [8.954, 7.724, 16.163], [4.863, 7.239, 16.369], [6.602, 0.639, 24.542], [8.34, 3.388, 19.505], [6.898, 7.534, 13.053], [1.458, 5.562, 20.444], [9.08, 5.443, 18.058], [8.362, 0.728, 18.963], [1.668, 0.238, 16.635], [6.53, 9.733, 20.874], [10.278, 3.817, 17.021], [10.39, -0.317, 15.866], [9.706, 9.243, 18.066], [6.771, 5.697, 15.379], [0.445, 1.876, 17.519], [0.528, 4.928, 13.84], [1.08, 3.873, 15.544], [6.459, 9.045, 15.358], [5.666, 1.139, 13.028], [6.622, 1.453, 14.572], [3.334, 9.878, 20.931], [6.565, 1.95, 20.39], [10.504, 3.738, 12.519], [3.155, 7.08, 20.623], [2.821, 6.476, 16.636], [3.872, 4.792, 15.994], [1.274, 4.121, 18.891], [9.952, 7.33, 17.869], [0.937, 7.25, 19.426], [5.949, 7.513, 14.567], [7.085, 0.823, 16.38], [4.341, 8.692, 18.616], [1.951, 8.177, 17.231], [4.179, 2.949, 16.49]]}, "run_times": ["melt and quench of 2 cells with the learned potential PET-MAD, 64 runs (172 atoms): 2,239 to 7,518 s each on 4 vCPUs (AMD EPYC, Intel Xeon).", "r²SCAN relaxation, 127 runs (172 atoms): 419 to 7,161 s each on 16 vCPUs (AMD EPYC, Intel Xeon).", "HSE06 single point, 3 runs (172 atoms): 728 to 854 s each on 16 vCPUs (AMD EPYC)."]}